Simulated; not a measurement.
{"formula": "MgCu4Bi", "space_group": "F-43m", "property": "electric field gradients and quadrupole couplings", "method": {"name": "r²SCAN", "program": "dft", "known_error": "In our tests on 74 crystals, 83 quadrupole couplings of various elements lay typically 10% from the measured ones, and within 25% four times in five, though small ones can be far off."}, "notes": ["The gradients are for atoms at rest. Vzz is the tensor's principal value of largest size. A coupling is the size of eQVzz/h, for the isotope's tabulated quadrupole moment Q (Stone, IAEA, INDC(NDS)-0833, 2021).", "Spin–orbit coupling is left out, which can move the gradients at and beside Bi. In our tests it moved some heavy elements' by next to nothing, and Bi's in Bi₂Se₃ by over half."], "structure": {"cell": {"a": 7.158}, "sites": [["Mg", "4a", 0, 0, 0], ["Cu", "16e", 0.6261, 0.6261, 0.6261], ["Bi", "4c", 0.25, 0.25, 0.25]], "relaxed_in": "r²SCAN", "starting_structure": "a calculated one from the Alexandria database"}, "values": {"sites": {"Mg": {"Vzz_1e21_V_per_m2": 0.0}, "Cu": {"Vzz_1e21_V_per_m2": -6.83, "asymmetry": 0.0, "Vzz_axis": "along ⟨111⟩", "isotope": "63Cu", "quadrupole_coupling_size_MHz": 36.3, "highest_NQR_line_MHz": 18.2}, "Bi": {"Vzz_1e21_V_per_m2": 0.0}}}, "ground_state": {"method": "r²SCAN", "program": "dft", "energy_above_hull_meV_per_atom": 102, "magnetic_order": "none"}, "notes_on_the_results": {"notes": ["Among the atoms of Cu, Vzz lies along 4 different directions.", "By Löwdin's projections, Cu's d orbitals hold 9.81 electrons, and dxy + dx²−y² − (dxz + dyz)/2 − dz² is +0.01, with z along the axis of Vzz. These counts move charge from anions to cations, so they compare only between sites with like neighbours, and to about 0.03 electron. A positive imbalance makes Vzz more positive, but uneven p orbitals, which aren't counted, often outweigh it."]}, "run_times": {"this_property": ["r²SCAN single point with electric field gradients, 2 runs (6 atoms): 26 s (13×13×13 k-mesh) and 43 s (16×16×16 k-mesh) on 4 vCPUs (Intel Xeon).", "r²SCAN single point (6 atoms, 1,024 k-points): 13 s on 4 vCPUs (Intel Xeon).", "Together these used 5.5 vCPU-minutes."]}}